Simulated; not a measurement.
{"formula": "C34H26", "space_group": "P-1", "property": "band gap", "method": {"name": "HSE06, without phonons or spin–orbit coupling, but for the values that name the coupling", "program": "dft", "known_error": ""}, "notes": ["Coordinates of k are in the reciprocal axes of the conventional cell."], "structure": {"cell": {"a": 7.154, "b": 9.165, "c": 10.127, "alpha": 70.12, "beta": 74.14, "gamma": 74.15}, "sites": [["C", "2i", 0.0117, 0.5107, 0.3244], ["C", "2i", 0.0513, 0.2179, 0.2821], ["C", "2i", 0.0371, 0.1423, 0.9938], ["C", "2i", 0.1148, 0.6631, 0.7504], ["C", "2i", 0.1328, 0.5178, 0.7257], ["C", "2i", 0.138, 0.9032, 0.9193], ["C", "2i", 0.176, 0.3923, 0.3557], ["C", "2i", 0.1937, 0.2458, 0.3353], ["C", "2i", 0.1745, 0.0496, 0.913], ["C", "2i", 0.2796, 0.684, 0.7965], ["C", "2i", 0.2928, 0.7911, 0.8557], ["C", "2i", 0.3516, 0.109, 0.8186], ["C", "2i", 0.319, 0.7682, 0.3628], ["C", "2i", 0.4022, 0.1123, 0.6742], ["C", "2i", 0.3682, 0.7705, 0.2194], ["C", "2i", 0.468, 0.1694, 0.87], ["C", "2i", 0.435, 0.8264, 0.4158], ["H", "2i", -0.0073, 0.6245, 0.3422], ["H", "2i", 0.0674, 0.1023, 0.2689], ["H", "2i", 0.0615, 0.2578, 0.9835], ["H", "2i", 0.2637, 0.427, 0.7454], ["H", "2i", 0.1917, 0.7213, 0.4338], ["H", "2i", 0.3191, 0.1515, 0.3618], ["H", "2i", 0.2865, 0.4124, 0.3991], ["H", "2i", 0.3104, 0.0691, 0.6321], ["H", "2i", 0.2792, 0.7256, 0.1768], ["H", "2i", 0.4168, 0.6007, 0.7742], ["H", "2i", 0.4288, 0.1677, 0.9817], ["H", "2i", 0.3983, 0.8235, 0.5278], ["H", "2i", 0.4419, 0.7899, 0.8635]], "relaxed_in": "r²SCAN+rVV10", "starting_structure": "a measured one from the Crystallography Open Database"}, "values": {"band_gap_eV": 3.0, "gap_type": "indirect", "valence_top_at": "zone-boundary point k = (0, 0.5, 0)", "conduction_bottom_at": "Γ", "least_direct_gap_eV": 3.12, "least_direct_gap_at": "zone-boundary point k = (0.5, 0, 0.5)", "band_gap_with_spin_orbit_eV": 3.0}, "ground_state": {"method": "r²SCAN+rVV10", "program": "dft", "energy_above_hull_meV_per_atom": 171, "band_gap_eV": 2.39, "magnetic_order": "none"}, "notes_on_the_results": {"notes": ["Spin–orbit coupling doesn't change the gap in r²SCAN on this structure, and so is taken not to change HSE06's.", "The remaining notes are on the crystal's structure and ground state.", "Its volume ends 6% smaller than in the measured structure from which it began. The calculation leaves out thermal and zero-point expansion."]}, "run_times": {"this_property": ["HSE06 single point with band energies (60 atoms, 18 k-points, bands at 7 k-points): 29 s on 32 vCPUs (Intel Xeon).", "r²SCAN single point, 2 runs (60 atoms): 7 s (18 k-points) and 18 s (80 k-points) on 16 vCPUs (AMD EPYC).", "r²SCAN single point with band energies, 2 runs (60 atoms, 18 k-points): 19 s (bands at 59 k-points) and 26 s (bands at 93 k-points) on 16 vCPUs (AMD EPYC).", "r²SCAN+SOC single point with band energies (60 atoms, 18 k-points, with a search for the band edges over many further k-points): 22 s on 16 vCPUs (AMD EPYC).", "Together these used 40 vCPU-minutes.", "Of these, the runs added for a study of the band edges with spin–orbit coupling (methods run: r²SCAN, r²SCAN+SOC) used 25 vCPU-minutes.", "A calculation may also rest on runs that weren't added for it."]}}